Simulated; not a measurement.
{"formula": "HfRhPdSn", "space_group": "F-43m", "property": "Bader charges", "method": {"name": "r²SCAN, with Bader's analysis of the density", "program": "our DFT code", "known_error": "In our tests on over 100 crystals, our DFT code's and VASP's mean charges of an element differed by 0.01 e in the median, and by about 0.3 e at most, in perchlorates, where our DFT code's match a calculation with all the electrons."}, "notes": ["A Bader charge is not an oxidation state: in a salt it's usually smaller, and in an alloy it also counts how the atoms share the space.", "Our own script averages the atoms' charges, and gives any maximum of the density on a bond between two like atoms of a non-metal or metalloid to those atoms.", "Electrons between the atoms, as in an electride, count as an atom's unless the density has a maximum there.", "The values leave out spin–orbit coupling."], "structure": {"cell": {"a": 6.508}, "sites": [["Hf", "4a", 0, 0, 0], ["Rh", "4c", 0.25, 0.25, 0.25], ["Pd", "4d", 0.75, 0.75, 0.75], ["Sn", "4b", 0.5, 0.5, 0.5]], "relaxed_in": "r²SCAN", "starting_structure": "a calculated one from the Alexandria database"}, "values": {"mean_charges_e": {"Hf": 1.74, "Rh": -1.16, "Pd": -0.84, "Sn": 0.26}, "mean_basin_volumes_Å3": {"Hf": 13.1, "Rh": 19.6, "Pd": 18.2, "Sn": 18.0}}, "ground_state": {"method": "r²SCAN", "program": "our DFT code", "energy_above_hull_meV_per_atom": 68, "magnetic_order": "none"}, "run_times": {"this_property": ["Our DFT code, r²SCAN single point with Bader charges (4 atoms, 15×15×15 k-mesh): 13 s on 4 vCPUs (AMD EPYC)."]}}